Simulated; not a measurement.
{"step": "SiF2* → SiF* + F*", "face": "Ti₅Si₃(0001)", "about": "Part of a network of reactions for the thermal atomic layer deposition of Ti5Si3 on itself. The slab was cut from the crystal at rev-vdW-DF2's lattice (a = 7.444, c = 5.105 Å), and is 7.7 Å thick, with its lowest 53% of atoms held and Si and Ti outermost. In rev-vdW-DF2 it had the lowest surface energy of 13 endings of 3 low-index faces that aren't polar, each in its smallest cell, at chemical potentials midway between those of the film's equilibria with its two neighbouring solids. It's a magnet in rev-vdW-DF2, with up to 0.3 μB on an atom, and the learned potentials that proposed its structures take no spin. In rev-vdW-DF2's tests of this slab with Cl, CO and an adatom, a finer k-mesh than the energies' moved an energy of adsorption by up to 0.005 eV (0.2%), and more held layers by 0.08 eV (3.8%), where the percentages are of those energies' mean size. The moments lie in the slab's held underside, and the calculated crystal has none. They vary by a few μB a cell with the method and the k-mesh, at little cost in energy. r²SCAN+rVV10 would make the clean slab a stronger magnet, and 10 meV an atom lower than without spin, but that state isn't used.", "method": "Plane-wave PAW DFT in our DFT code. rev-vdW-DF2 made the structures and vibrations, from starts that learned potentials proposed, and r²SCAN+rVV10, optB88-vdW and RPBE are single points on those structures. optB88-vdW is close kin to rev-vdW-DF2, so their agreement shows little, and RPBE has no dispersion, so it binds large fragments too weakly. A star marks what is adsorbed. Each fragment is alone in its cell on a clean face, where a film that grows is crowded and rough. Energies are electronic, with no zero-point energy unless they say so. The slab is Ti54Si36, with its lowest 48 atoms held, in a cell of 1.44 nm² by 25 Å, with a dipole correction. Its k-mesh is 2×2 shifted for structures and 3×3 shifted for energies, which are extrapolated from a Gaussian smearing of 0.2 eV. Each energy had a search for lower electronic states. rev-vdW-DF2's also tested for a magnet, and the other methods have spin only where it found one. Wavenumbers are with the slab held still, so by the reduced mass the stretch of a bond to one of its atoms is too low, by up to about half where that atom is much the lighter. Reactants and products are each at their lowest found, and apart, from runs that aren't among those timed here. Free molecules and solids were relaxed in rev-vdW-DF2 too, in cells and meshes of their own, and each method has one cutoff for them and the slab. Atoms count as bonded within 1.22 times the sum of their covalent radii plus 0.1 Å, and hollows of different stacking aren't told apart.", "search": "The learned potential PET-MAD began 18 scans and 40 guesses with the bonds half made, and refined the lowest, which it also tried at 24 other places. Another learned potential climbed from 32 copies of the lowest tops. DFT tried 3 of the lowest paths, and a lower one may exist. Moves between sites and conformers are taken to be faster than the step. One calculator jumped between all these structures, which is the likely cause of any warning on its trajectory's energy.", "known_errors": ["Against 15 barriers of small molecules on Ru, Rh, Ir and NiAl, derived from measurements (three are those of functionals that match molecular beams, one of them RPBE), the mean absolute error was 0.41 eV (46% of the mean size) in rev-vdW-DF2, 0.50 (55%) in r²SCAN+rVV10, 0.35 (39%) in optB88-vdW and 0.16 (18%) in RPBE. On average rev-vdW-DF2 put the 7 from the gas 0.56 eV (77%) too low, the 5 splittings on the surface 0.29 eV (31%) too low and the 3 recombinations 0.28 eV (22%) too high. In rev-vdW-DF2, 29 differences between them of over 0.2 eV (0.87 on average) were 58% off, and 86% had the right sign. So rev-vdW-DF2 missed our pass mark (0.2 eV and 25%, with differences under 50% off and 85% right in sign). RPBE met it. Trends between faces are barely tested. No measured case had a halogen, a precursor or a large ligand, or was on Mo or a silicide.", "A random 162 steps were searched again on PET-MAD alone, about three times as hard and from another seed. In rev-vdW-DF2 its top was over 0.1 eV lower (about 14% of a typical barrier) in 24, and that much higher in 11. Only 10 of the lower ones were converged saddles that lead to the products, and those were at most 0.5 eV lower.", "As a test of the program alone, VASP made r²SCAN+rVV10 single points on the same structures for 1099 steps of smaller fragments without spin. Its barriers differed from our DFT code's by a mean 0.004 eV (0.6% of their mean size), and by at most 0.03."], "outcome": "The top is a saddle that was converged on DFT's forces, with a negative curvature along its mode. DFT relaxations from its two sides gave the structures before and after it. Those could stop at 0.05 eV/Å, so either may be a shelf and no true minimum.", "top_above_the_reactants_eV": {"rev-vdW-DF2": 0.55, "r²SCAN+rVV10": 0.65, "optB88-vdW": 0.55, "RPBE": 0.4, "range": "0.25 eV, 47% of their mean size (0.10 eV without RPBE)"}, "top_above_the_free_molecule_eV": {"rev-vdW-DF2": -2.14, "r²SCAN+rVV10": -2.41, "optB88-vdW": -2.11, "RPBE": -1.54, "range": "0.87 eV, 42% of their mean size (0.30 eV without RPBE)", "signs": "agree"}, "reaction_energy_eV": {"rev-vdW-DF2": -0.64, "r²SCAN+rVV10": -0.69, "optB88-vdW": -0.61, "RPBE": -0.6, "range": "0.09 eV, 14% of their mean size (0.08 eV without RPBE)", "signs": "agree"}, "rates": {"about": "By transition-state theory, at kT/h over the highest in free energy of the top and the two sides, with no tunnelling, diffusion or count of equivalent paths. Where two fragments meet, a constant is per site, and is to be multiplied by both coverages. The adsorbate's atoms vibrate harmonically on a rigid slab, with imaginary modes and those under 50 cm⁻¹ raised to that, which understates the entropy of what is loosely bound.", "°C": [200, 300, 400], "forward": {"rev-vdW-DF2_zero_point_change_to_the_top_eV": -0.02, "rev-vdW-DF2_prefactor_over_the_top_at_300_°C_per_s": "3.5e+13", "log10_rate_constant_per_s": {"rev-vdW-DF2": [7.9, 8.9, 9.6], "r²SCAN+rVV10": [6.8, 8.1, 8.9], "optB88-vdW": [7.9, 8.9, 9.7], "RPBE": [9.5, 10.2, 10.7], "range": [2.7, 2.1, 1.8], "range_without_RPBE": [1.1, 0.8, 0.8]}}, "backward": {"rev-vdW-DF2_zero_point_change_to_the_top_eV": -0.02, "rev-vdW-DF2_prefactor_over_the_top_at_300_°C_per_s": "1.6e+13", "log10_rate_constant_per_s": {"rev-vdW-DF2": [0.7, 2.9, 4.4], "r²SCAN+rVV10": [-0.9, 1.6, 3.3], "optB88-vdW": [1.1, 3.2, 4.7], "RPBE": [2.7, 4.5, 5.9], "range": [3.6, 2.9, 2.6], "range_without_RPBE": [2.0, 1.6, 1.4]}}, "from_the_gas": {"about": "Of an ideal gas that is trapped at every collision, and then either leaves or takes this step, on 15 sites a nm².", "collisions_per_site_and_s_at_10_Pa": [9900.0, 9000.0, 8300.0], "log10_chance_per_collision": {"rev-vdW-DF2": [0.0, 0.0, 0.0], "r²SCAN+rVV10": [0.0, 0.0, 0.0], "optB88-vdW": [0.0, 0.0, 0.0], "RPBE": [0.0, 0.0, 0.0], "range": [0.0, 0.0, 0.0], "range_without_RPBE": [0.0, 0.0, 0.0]}}}, "in_rev-vdW-DF2": {"apart": {"SiF2*": "F to 1 Ti (×2); Si to 3 Ti", "F*": "F to 3 Ti", "SiF*": "Si to 1 Si and 3 Ti"}, "along_the_path": {"before": {"eV_against_the_top_on_the_structures_mesh": -0.55, "parting_Si2–F3_Å": 1.73, "bonded": "F to 1 Ti (×2); Si to 3 Ti"}, "top": {"eV_against_the_top_on_the_structures_mesh": 0.0, "parting_Si2–F3_Å": 2.55, "bonded": "Si to 3 Ti; F to 1 Ti"}, "after": {"eV_against_the_top_on_the_structures_mesh": -0.09, "parting_Si2–F3_Å": 2.96, "bonded": "Si to 1 Si and 3 Ti; F to 1 Ti"}}, "at_the_top": {"bonds_to_the_slab_Å": {"Si2–Ti(s)": [2.33, 2.74, 2.82], "F3–Ti(s)": [1.83]}, "own_bonds_Å": {"F1–Si2": 1.61}, "bader_charge_e": -1.09, "bader_charges_e": {"F1": -0.85, "Si2": 0.43, "F3": -0.67}, "work_function_eV": {"clean": 4.54, "with_it": 4.95}, "d_band_centre_of_the_bonded_atoms_when_clean_eV": 0.95, "moment_of_the_cell_μB": {"clean": 2.07, "with_it": 1.38}, "largest_move_of_a_slab_atom_Å": 0.4, "wavenumbers_cm-1": "52i 52 98 136 165 188 247 521 844", "structure_Å": "F1 0.00 0.00 2.98; Si2 0.97 -0.12 1.70; F3 0.70 -2.64 2.02; Ti(s) 0.67 -2.49 0.20; Ti(s) -0.91 0.23 -0.27; Ti(s) 2.29 0.27 -0.19"}}, "notes": ["No barrier was sought between the gas and its adsorbed state."], "doubts": ["Some of these results are doubtful; see the notes after them."], "notes_on_the_results": {"doubts": ["SiF2* has no spin in r²SCAN+rVV10, which would make the slab a stronger magnet. Its energy includes rev-vdW-DF2's change with spin less the clean slab's, of -0.01 eV.", "SiF2* had the program's warning on its electronic state: unconfirmed state.", "F* has no spin in r²SCAN+rVV10, which would make the slab a stronger magnet. Its energy includes rev-vdW-DF2's change with spin less the clean slab's, of -0.04 eV.", "F* had the program's warning on its electronic state: changed order, unconfirmed state.", "SiF* has no spin in r²SCAN+rVV10, which would make the slab a stronger magnet. Its energy includes rev-vdW-DF2's change with spin less the clean slab's, of -0.02 eV.", "SiF* had the program's warning on its electronic state: unconfirmed state.", "The top has no spin in r²SCAN+rVV10, which would make the slab a stronger magnet. Its energy includes rev-vdW-DF2's change with spin less the clean slab's, of -0.01 eV.", "The top had the program's warning on its electronic state: unconfirmed state."]}, "run_times": ["a search for a fragment's poses with the learned potential PET-MAD (93 atoms): 398 s on 16 vCPUs (AMD EPYC).", "a search for a step's saddles with the learned potential PET-MAD (93 atoms): 525 s on 16 vCPUs (Intel Xeon).", "rev-vdW-DF2 search for a saddle and its ends in our DFT code, with the learned potential PET-MAD choosing the steps, 2 runs (93 atoms): 1,910 to 5,957 s each on 16 vCPUs (AMD EPYC, Intel Xeon).", "rev-vdW-DF2 relaxation of a slab in our DFT code (90 atoms): 360 s on 16 vCPUs (AMD EPYC).", "rev-vdW-DF2 single point on a slab in our DFT code, with a search for lower electronic states, 5 runs (90 to 93 atoms): 38 to 9,352 s each on 16 vCPUs (AMD EPYC, Intel Xeon).", "r²SCAN+rVV10 single point on a slab in our DFT code, with a search for lower electronic states, 2 runs (90 to 93 atoms): 252 to 334 s each on 16 vCPUs (AMD EPYC, Intel Xeon).", "optB88-vdW single point on a slab in our DFT code, with a search for lower electronic states, 2 runs (90 to 93 atoms): 889 to 2,739 s each on 16 vCPUs (AMD EPYC, Intel Xeon).", "RPBE single point on a slab in our DFT code, with a search for lower electronic states, 2 runs (90 to 93 atoms): 703 to 1,175 s each on 16 vCPUs (AMD EPYC).", "searches for saddles and their ends with a learned potential, and not DFT (93 atoms): 22 s on one shared H100.", "rev-vdW-DF2 force constants of an adsorbate by finite differences in our DFT code (93 atoms): 1,189 s on 16 vCPUs (Intel Xeon)."]}